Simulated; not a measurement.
{"formula": "RbNaIn2Br4", "space_group": "P2/m", "property": "refractive index and optical absorption", "method": {"name": "r²SCAN+rVV10 by independent particles, moved to HSE06's gap, without excitons, local fields, phonons or spin–orbit coupling", "program": "dft", "known_error": "In our tests on 54 crystals with direct gaps over 1.2 eV, it missed the refractive index measured below the gap by 3% on average, while Abbe numbers were about a quarter too high, and absorption near the edge was often only half the measured."}, "notes": ["The onsets share the error of HSE06's gap. In our tests on 31 oxides and halides of Zn, Cd, Ga, In, Ge, Sn or Sb, HSE06's gap was nearly always narrower than the measured one, by 0.55 eV on average.", "Coordinates of k are in the reciprocal axes of the conventional cell.", "The remaining notes are on the crystal's structure and ground state.", "The gap of a halide in r²SCAN+rVV10 is typically 25 to 35% too narrow, by our tests."], "structure": {"cell": {"a": 7.927, "b": 4.547, "c": 8.077, "beta": 108.84}, "sites": [["Rb", "1a", 0, 0, 0], ["Na", "1e", 0.5, 0.5, 0], ["In", "1f", 0, 0.5, 0.5], ["In", "1g", 0.5, 0, 0.5], ["Br", "2m", 0.2731, 0, 0.7682], ["Br", "2n", 0.2691, 0.5, 0.2414]], "relaxed_in": "r²SCAN+rVV10", "starting_structure": "a calculated one from the Alexandria database"}, "values": {"refractive_index_at_long_wavelengths": 1.98, "electronic_permittivity": 3.92, "refractive_index_at_589_nm": 2.07, "refractive_index_at_589_nm_by_polarisation": {"along b": 2.06, "at 7° from a": 2.06, "nearly perpendicular to the ab plane": 2.09}, "birefringence_at_long_wavelengths": 0.024, "birefringence_at_589_nm": 0.03, "abbe_number": 14, "onset_of_direct_absorption_at_1_per_μm_eV": 3.21, "onset_above_band_gap_eV": 0.3, "onset_of_direct_absorption_at_10_per_μm_eV": 4.2, "direct_absorption_at_589_nm_per_μm": 0, "efficiency_of_an_ideal_solar_cell_0.5_μm_thick_by_direct_absorption_percent": 3.5}, "ground_state": {"method": "r²SCAN+rVV10", "program": "dft", "energy_above_hull_meV_per_atom": 83, "magnetic_order": "none"}, "notes_on_the_results": {"notes": ["Every transition is moved up by 0.48 eV, which makes the least direct gap 2.93 eV, as in HSE06. That is also its band gap, to within 0.02 eV.", "The transition across r²SCAN+rVV10's least direct gap, at the zone-boundary point k = (0, 0, 0.5), is weak: its Kane energy 2|p|²/m is 0.80 eV, as a mean over polarisations. The first transition at that point whose mean Kane energy is 1 eV or more lies 0.83 eV higher.", "Some polarisation reaches 1 per μm at 2.97 eV, and at 3.34 eV all of them do, a spread of 0.38 eV. The first polarisation lies perpendicular to the ab plane and the last along b, 90° apart.", "Up to 10 eV, the mean ε₂, smoothed by 0.1 eV, has peaks of 7.9 at 5.6 eV and 4.6 at 7.4 eV.", "Sunlight (AM1.5G) offers 2.4 mA/cm² above the band gap of 2.91 eV, of which a film 500 nm thick on a mirror, with no reflection at its front, absorbs 1.5. With only the radiative loss of a perfect absorber with that gap, a film's efficiency would be 3.5%."]}, "run_times": {"this_property": ["HSE06 single point with band energies (8 atoms, 45 k-points, bands at 9 k-points): 16 s on 16 vCPUs (Intel Xeon).", "r²SCAN+rVV10 single point with independent-particle optics (8 atoms, 54 k-points, 84 bands, k·p interpolation between the k-points): 65 s on 4 vCPUs (Intel Xeon).", "r²SCAN+rVV10 single point with independent-particle optics (8 atoms, 54 k-points, 1 k-point for the optics, 17 empty bands): 40 s on 4 vCPUs (Intel Xeon).", "Together these used 11 vCPU-minutes."]}}